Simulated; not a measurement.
{"formula": "NaAgCl5", "space_group": "C2/c", "property": "electric field gradients and quadrupole couplings", "method": {"name": "r²SCAN+rVV10", "program": "dft", "known_error": "In our tests on 74 crystals, 83 quadrupole couplings of various elements lay typically 10% from the measured ones, and within 25% four times in five, though small ones can be far off."}, "notes": ["The gradients are for atoms at rest. Vzz is the tensor's principal value of largest size. A coupling is the size of eQVzz/h, for the isotope's tabulated quadrupole moment Q (Stone, IAEA, INDC(NDS)-0833, 2021). A site's number counts its element's sites in the structure's order."], "caution": "Some of these results are doubtful; see the notes after them.", "values": {"sites": {"Na": {"Vzz_1e21_V_per_m2": 0.8, "asymmetry": 0.33, "isotope": "23Na", "quadrupole_coupling_size_MHz": 2.0, "highest_NQR_line_MHz": 1.02}, "Ag": {"Vzz_1e21_V_per_m2": -4.15, "asymmetry": 0.66}, "Cl1": {"Vzz_1e21_V_per_m2": 29.4, "asymmetry": 0.04, "Vzz_axis": "towards a neighbouring Ag", "isotope": "35Cl", "quadrupole_coupling_size_MHz": 58.0, "highest_NQR_line_MHz": 29.0}, "Cl2": {"Vzz_1e21_V_per_m2": 16.8, "asymmetry": 0.26, "Vzz_axis": "towards a neighbouring Ag", "isotope": "35Cl", "quadrupole_coupling_size_MHz": 33.2, "highest_NQR_line_MHz": 16.8}, "Cl3": {"Vzz_1e21_V_per_m2": 53.1, "asymmetry": 0.07, "Vzz_axis": "towards a neighbouring Cl", "isotope": "35Cl", "quadrupole_coupling_size_MHz": 105, "highest_NQR_line_MHz": 52.5}}}, "structure": {"cell": {"a": 9.877, "b": 12.016, "c": 7.554, "beta": 114.98}, "sites": [["Na", "4e", 0, 0.052, 0.25], ["Ag", "4c", 0.25, 0.25, 0], ["Cl", "4e", 0, 0.7123, 0.25], ["Cl", "8f", 0.1803, 0.069, 0.0617], ["Cl", "8f", 0.2544, 0.169, 0.5429]], "relaxed_in": "r²SCAN+rVV10", "starting_structure": "a calculated one from the Alexandria database"}, "ground_state": {"method": "r²SCAN+rVV10", "program": "dft", "energy_above_hull_meV_per_atom": 83, "magnetic_order": "none"}, "notes_on_the_results": {"notes": ["By Löwdin's projections, Cl1's p orbital along the axis of Vzz holds 1.54 electrons, and the two across it 1.98 each on average; Cl2's p orbital along the axis of Vzz holds 1.68 electrons, and the two across it 1.95 each on average; Cl3's p orbital along the axis of Vzz holds 1.09 electrons, and the two across it 1.98 each on average. These counts move charge from anions to cations, so they compare only between sites with like neighbours, and to about 0.03 electron. In our tests such counts followed large changes of a gradient, but not always those of about 10%.", "At Na and Ag, a coarser mesh of k-points may change the gradient by up to a quarter, or by 0.04 × 10²¹ V/m² where it is small.", "The remaining notes are on the crystal's structure and ground state.", "The crystal's relaxation moved far from the starting structure.", "Started from a learned potential's guess instead, DFT relaxes the crystal into another form, with space group C2/c and 26.43 Å³ per atom, which is 14 meV per atom lower.", "Another structure of this formula, one from Alexandria in space group C2/c too but with its atoms arranged differently, lies 14 meV per atom below the crystal.", "The ground state's bands, in r²SCAN+rVV10, touch or overlap only slightly, and that functional can close a real gap."]}, "run_times": {"this_property": ["r²SCAN+rVV10 single point with electric field gradients, 2 runs (14 atoms): 19 s (216 k-points) and 32 s (490 k-points) on 16 vCPUs (Intel Xeon).", "r²SCAN+rVV10 single point (14 atoms, 216 k-points): 28 s on 16 vCPUs (Intel Xeon).", "Together these used 21 vCPU-minutes."]}}